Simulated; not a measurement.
{"formula": "Ca3Al2P4", "space_group": "C2/c", "property": "point defect", "of": {"defect": "P vacancy", "site": ["P", "8f", 0.1558, 0.0859, 0.9359]}, "method": {"name": "HSE06 supercell at one k-point, with the atoms held where r²SCAN left them after a search in PBEsol, and corrected for its size", "program": "VASP 6.6.1, with our DFT code for the band gap and the permittivities, and pydefect 0.10.1 for the correction", "known_error": "Seven anion vacancies' levels were 0.5 eV from measured ones on average."}, "notes": ["The remaining notes are on the crystal's structure and ground state.", "The gap in r²SCAN is typically 20 to 30% too narrow, by our tests."], "caution": "Some of these results are doubtful; see the notes after them.", "structure": {"cell": {"a": 12.631, "b": 9.821, "c": 6.46, "beta": 90.39}, "sites": [["Ca", "4e", 0, 0.0986, 0.25], ["Ca", "8f", 0.1206, 0.3708, 0.972], ["Al", "8f", 0.2037, 0.124, 0.5892], ["P", "8f", 0.1136, 0.3281, 0.4765], ["P", "8f", 0.1558, 0.0859, 0.9359]], "relaxed_in": "r²SCAN", "starting_structure": "a calculated one from the Materials Project"}, "values": {"host_band_gap_eV": 1.93, "stable_charges": [3, 2, 1, 0, -1], "transition_levels": [{"charges": "+3/+2", "above_valence_band_eV": 0.09, "below_conduction_band_eV": 1.84}, {"charges": "+2/+1", "above_valence_band_eV": 0.14, "below_conduction_band_eV": 1.79}, {"charges": "+1/0", "above_valence_band_eV": 1.46, "below_conduction_band_eV": 0.47}, {"charges": "0/-1", "above_valence_band_eV": 1.68, "below_conduction_band_eV": 0.25}]}, "ground_state": {"method": "r²SCAN", "program": "our DFT code", "energy_above_hull_meV_per_atom": 0, "magnetic_order": "none"}, "notes_on_the_results": {"notes": ["Charges from +3 to −3 were calculated, in a supercell of 54 atoms whose images lie 9.8 Å apart. There, at one mean-value k-point, away from Γ, VASP relaxed 19 defect structures with PBEsol, and then, with r²SCAN, the best at each charge that the defect held. A relaxation stops, often at its first step in the second functional, once it is predicted to gain under 4 meV more in the first or 8 meV in the second, and that gain is counted. One that runs out of steps may have up to 50 meV left. The size correction (after Kumagai and Oba) uses a static permittivity of 14 to 22 by axis. Of two sites it is on the one that is lowest at a charge of +3, by 0.33 eV in PBEsol. Its other charges were started only there, and on another site its levels may differ.", "VASP then ran HSE06 on seven of the defect's structures and on the perfect cell, with the atoms held. Those are the states that were stable in r²SCAN or might become so, and the hybrid hasn't tested any other charge. The valence-band top is the perfect cell's highest level, moved by r²SCAN's step from its k-point to the true top, and the gap of 1.9 eV is HSE06's by our DFT code.", "As the Fermi level rises through the gap, the defect's charge goes from +3 to +2, then +1, then 0, then −1. (+3/+2) lies 0.09 eV above the valence-band top and 1.84 eV below the conduction-band bottom. (+2/+1) lies 0.14 eV above the valence-band top and 1.79 eV below the conduction-band bottom. (+1/0) lies 1.46 eV above the valence-band top and 0.47 eV below the conduction-band bottom. (0/−1) lies 1.68 eV above the valence-band top and 0.25 eV below the conduction-band bottom.", "Counting from the valence-band top, the study from r²SCAN's energies, in the same gap, has (+3/+2) at 0.04 eV; (+2/+1) at 0.18 eV; (+1/0) at 1.40 eV; (0/−1) at 1.70 eV.", "At a charge of +3, its 2 nearest Al (at first 2.36 Å away) move about 0.5 Å outwards, and its 2 nearest Ca (at first 2.84 Å away) move about 0.1 Å outwards. At a charge of +2, with one unpaired electron and 56% of the atoms' spin on one Al, three P and two Ca, its 2 nearest Al (at first 2.36 Å away) move about 0.15 Å outwards, and its 2 nearest Ca (at first 2.84 Å away) move about 0.05 Å outwards. At a charge of +1, its 2 nearest Al (at first 2.36 Å away) move about 0.25 Å inwards, and its 2 nearest Ca (at first 2.84 Å away) move about 0.05 Å outwards. At a charge of 0, with one unpaired electron and 43% of the atoms' spin on two Al, its 2 nearest Al (at first 2.36 Å away) move about 0.2 Å inwards, and its 2 nearest Ca (at first 2.84 Å away) move by under 0.05 Å on average. At a charge of −1, its 2 nearest Al (at first 2.36 Å away) move about 0.15 Å inwards, and its 2 nearest Ca (at first 2.84 Å away) move about 0.05 Å inwards.", "That near the valence-band top, and at so high a charge, (+3/+2) and (+2/+1) may not lie in the gap at all, given the error of the correction for the cell's size.", "The charges +2 and 0 are stable by 0.11 eV at most, which is within this method's error, so they may not all be stable."]}, "run_times": {"this_property": ["Our DFT code, r²SCAN single point (18 atoms, 24 k-points): 9 s on 4 vCPUs (Intel Xeon Platinum 8375C).", "Our DFT code, HSE06 single point with band energies (18 atoms, 36 k-points, bands at 1 k-point): 3.3 min on 16 vCPUs (AMD EPYC).", "Our DFT code, r²SCAN single point with band energies (18 atoms, 50 k-points, bands at 4 k-points): 17 s on 4 vCPUs (Intel Xeon 6975P-C).", "Our DFT code, r²SCAN DFPT Γ-point phonons, permittivity and Born charges with their ground state (18 atoms, 48 k-points, further k-points of its own for the field's response): 5.5 min on 4 vCPUs (Intel Xeon 6975P-C).", "pydefect, finite-size charge corrections, 29 runs: 2 to 3 s each on 4 vCPUs, summing to 70 s.", "Its runs, timed or not, include those on the perfect crystal, and the semilocal search for the defect's structures."]}}